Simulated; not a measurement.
{"series": "Core levels after a step on hydroxylated β-Ga₂O₃(010), with 5.8 terminal OH and 5.8 bridging OH per nm²: MCl₄ binds at O–H and loses Cl as HCl", "what_changes": "the central atom M", "about": "These values are gathered from the members' own records, and the series may have further members that aren't given here. A pair of members is compared in the methods that have both. The methods disagree on it if two put it in opposite orders, each by more than any stated margin, and it's otherwise too close to tell if one is within that margin. Signs are counted likewise. A percentage is null where the mean size is within the margin. Agreement between methods doesn't show that they're right.", "quantities": [{"quantity": "Cl 2p3/2 binding energy from the clean face's vacuum level, in eV", "methods_and_checks": ["Plane-wave PAW DFT in VASP 6.6.1, as the difference of total energies with and without a core hole, corrected on a surface for the hole's periodic images. Each functional takes the same structure, which r²SCAN+rVV10 in our DFT code relaxed, mostly from a learned potential's proposal. Each element's binding energies are tied to one measured line, so the functionals' agreement on their size shows little, and it's their changes between members that test them. The runs have a frozen core, and on our test molecules r²SCAN's 2p shifts of Al, Si, P and S were on average 6 to 7% larger than all-electron PySCF's, by up to 0.6 eV, and some metals' were off by as large a share or more. A small shift whose initial- and final-state parts nearly cancel can be off by a larger one. A member with unlike atoms of an element gives the sort that its note names. Unless the quantity names an element, that atom can be of another element from one member to the next, as the one that binds comes first. Outside metals each face has its own zero, its vacuum level, so a change of binding energy between faces includes that of their potentials, and spectra wouldn't show it as it stands. Members can differ in their site and coverage, and their own records have the known errors."], "members": [{"member": "Hf", "note": "2p3/2 of Cl in Cl3Hf, bonded to Hf; the mean of 2 at 203.76 and 1 at 204.19 in r²SCAN; its sort is unchecked against measurements", "r²SCAN": 203.91, "HSE06": 203.95, "PBEsol": 203.88}, {"member": "Ti", "note": "2p3/2 of Cl in Cl3Ti, bonded to Ti; the mean of 2 at 203.56 and 1 at 204.00 in r²SCAN; its own record has a doubt; its sort is unchecked against measurements", "r²SCAN": 203.7, "HSE06": 203.8, "PBEsol": 203.67}, {"member": "Zr", "note": "2p3/2 of Cl in Cl3Zr, bonded to Zr; the mean of 2 at 203.28 and 1 at 203.88 in r²SCAN; its own record has a doubt; its sort is unchecked against measurements", "r²SCAN": 203.48, "HSE06": 203.52, "PBEsol": 203.46}], "agreement": {"margin": 0.1, "all methods": {"on_each_member's_sign": {"agree": 3, "disagree": 0}, "on_each_pair's_order": {"agree": 3, "disagree": 0}}, "HSE06 against r²SCAN": {"on_each_member's_sign": {"agree": 3, "disagree": 0}, "on_each_pair's_order": {"agree": 3, "disagree": 0}, "mean_difference": 0.06, "mean_absolute_difference_as_percent_of_the_mean_size": 0.0, "mean_absolute_difference_in_changes_between_members_as_percent_of_their_mean_size": 14.0}, "PBEsol against r²SCAN": {"on_each_member's_sign": {"agree": 3, "disagree": 0}, "on_each_pair's_order": {"agree": 3, "disagree": 0}, "mean_difference": -0.0267, "mean_absolute_difference_as_percent_of_the_mean_size": 0.0, "mean_absolute_difference_in_changes_between_members_as_percent_of_their_mean_size": 2.3}}}, {"quantity": "shift from the substrate's own line, of a surface atom that the species has changed, in eV", "methods_and_checks": ["Plane-wave PAW DFT in VASP 6.6.1, as the difference of total energies with and without a core hole, corrected on a surface for the hole's periodic images. Each functional takes the same structure, which r²SCAN+rVV10 in our DFT code relaxed, mostly from a learned potential's proposal. Each element's binding energies are tied to one measured line, so the functionals' agreement on their size shows little, and it's their changes between members that test them. The runs have a frozen core, and on our test molecules r²SCAN's 2p shifts of Al, Si, P and S were on average 6 to 7% larger than all-electron PySCF's, by up to 0.6 eV, and some metals' were off by as large a share or more. A small shift whose initial- and final-state parts nearly cancel can be off by a larger one. A member with unlike atoms of an element gives the sort that its note names. Unless the quantity names an element, that atom can be of another element from one member to the next, as the one that binds comes first. Outside metals each face has its own zero, its vacuum level, so a change of binding energy between faces includes that of their potentials, and spectra wouldn't show it as it stands. Members can differ in their site and coverage, and their own records have the known errors."], "members": [{"member": "Hf", "note": "1s of surface O bonded to 2 Ga, and to Hf of the species; its sort is unchecked against measurements", "r²SCAN": 0.24, "HSE06": 0.24, "PBEsol": 0.23}, {"member": "Ti", "note": "1s of surface O bonded to 2 Ga, and to Ti of the species; its own record has a doubt; its sort is unchecked against measurements", "r²SCAN": 0.25, "HSE06": 0.27, "PBEsol": 0.23}, {"member": "Zr", "note": "1s of surface O bonded to 2 Ga, and to Zr of the species; its own record has a doubt; its sort is unchecked against measurements", "r²SCAN": 0.08, "HSE06": 0.09, "PBEsol": 0.08}], "agreement": {"margin": 0.1, "all methods": {"on_each_member's_sign": {"agree": 2, "disagree": 0, "too_close_to_tell": 1}, "on_each_pair's_order": {"agree": 2, "disagree": 0, "too_close_to_tell": 1}}, "HSE06 against r²SCAN": {"on_each_member's_sign": {"agree": 2, "disagree": 0, "too_close_to_tell": 1}, "on_each_pair's_order": {"agree": 2, "disagree": 0, "too_close_to_tell": 1}, "mean_difference": 0.01, "mean_absolute_difference_as_percent_of_the_mean_size": 5.3, "mean_absolute_difference_in_changes_between_members_as_percent_of_their_mean_size": 11.8}, "PBEsol against r²SCAN": {"on_each_member's_sign": {"agree": 2, "disagree": 0, "too_close_to_tell": 1}, "on_each_pair's_order": {"agree": 2, "disagree": 0, "too_close_to_tell": 1}, "mean_difference": -0.01, "mean_absolute_difference_as_percent_of_the_mean_size": 5.3, "mean_absolute_difference_in_changes_between_members_as_percent_of_their_mean_size": 11.8}}}]}